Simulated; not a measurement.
{"formula": "YPdAs2", "space_group": "I4/mmm", "property": "orbital make-up of the electronic states", "method": {"name": "r²SCAN, with Löwdin's projections of the states", "program": "our DFT code", "known_error": "In our tests on 61 crystals, our DFT code and VASP agreed within 0.05 eV on a centre and 1 point on a share nine times in ten, but another choice of orbitals often changes a share by 10 to 60% of itself, and typically moves a centre by 0.1 eV, or by 0.3 for an early metal's d and 0.7 for a metal's p."}, "notes": ["Our DFT code projects the states on free atoms' orbitals, made orthogonal by Löwdin's method, and our own script averages over energy, so counts and shares are approximate.", "A shell's centre is the mean energy of the middle 80% of its filled states, over all its element's atoms, and its marks are the means around their 10% and 90% points. Its count includes its share of the bonds, so a formally empty shell has one too.", "Energies are from the Fermi level, and states are counted down to −12 eV, or −17 for Y 4d, As 4s and As 4p. A shell may have gaps between its marks, so its centre is a mean and needn't be a level. Weight in a distant band can pull a mark far out, and the centre too.", "Densities of states are of both spins, and are converged to about 5%, except beside narrow peaks and in dips. Those at the Fermi level are averaged over about 0.1 eV, so beside a steep edge they take in its tail.", "The rest of the states lies in shells that aren't named, such as most elements' outer s, or in no orbital, as between the atoms. Most metals' empty p shells aren't projected on, so their neighbours' counts and shares take in part of that weight.", "The d shell of Y is wide enough to take in part of the neighbours' states, so its weight in the filled states and at the Fermi level can be too high."], "structure": {"cell": {"a": 4.059, "c": 19.134}, "sites": [["Y", "4e", 0, 0, 0.1147], ["Pd", "4d", 0, 0.5, 0.25], ["As", "4c", 0, 0.5, 0], ["As", "4e", 0, 0, 0.331]], "relaxed_in": "r²SCAN", "starting_structure": "a calculated one from the Alexandria database"}, "values": {"filled_shells": {"Y 4d": {"electrons_per_atom": 2.1, "centre_eV": null, "lower_mark_eV": null, "upper_mark_eV": -0.4}, "Pd 4d": {"electrons_per_atom": 9.3, "centre_eV": -3.4, "lower_mark_eV": -5.3, "upper_mark_eV": -1.2}, "As 4s": {"electrons_per_atom": 1.6, "centre_eV": -11.2, "lower_mark_eV": -12.5, "upper_mark_eV": -6.0}, "As 4p": {"electrons_per_atom": 3.6, "centre_eV": -3.38, "lower_mark_eV": -5.8, "upper_mark_eV": -0.8}}, "states_at_the_fermi_level_per_eV_per_atom": 0.64, "mean_states_per_eV_per_atom_in_ranges_from_the_fermi_level": {"−1.5 to 0 eV": 0.49, "−0.3 to 0 eV": 0.77, "0 to 0.3 eV": 0.59, "0 to 1.5 eV": 0.3}, "shares_at_the_fermi_level_percent": {"As 4p": 45, "Pd 4d": 28, "Y 4d": 20, "As 4s": 2, "the rest": 4}, "states_at_the_fermi_level_per_eV_per_atom_of_its_element": {"Y 4d": 0.51, "Pd 4d": 0.72, "As 4s": 0.028, "As 4p": 0.57}}, "ground_state": {"method": "r²SCAN", "program": "our DFT code", "energy_above_hull_meV_per_atom": 144, "magnetic_order": "none"}, "notes_on_the_results": {"notes": ["Part of Y 4d lies far down, among the s bands, which pull its lower mark down to −9.9 eV, and can pull its centre too, which comes out at −3.21 eV, so neither is given as a value.", "Within 1.5 eV of the Fermi level the density of states, per eV and atom and averaged over about 0.1 eV, is highest (0.82) at −0.25 eV. It stays above half of that from −0.78 to +0.47 eV. Within 1.5 eV of the Fermi level it is lowest (0.12) at +1.30 eV."]}, "run_times": {"this_property": ["Our DFT code, r²SCAN single point with density of states (8 atoms, 9×9×9 k-mesh, 17×17×17 k-mesh for the density of states): 11 s on 16 vCPUs (AMD EPYC)."]}}